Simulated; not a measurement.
{"formula": "Tb7FeI12", "space_group": "R-3", "property": "Bader charges", "method": {"name": "r²SCAN+rVV10, with Bader's analysis of the density", "program": "our DFT code", "known_error": "In our tests on ten compounds of lanthanides with 4f in the core, our DFT code's charge on the lanthanide was 0.03 to 0.08 e higher than VASP's, and no other element's differed by more."}, "notes": ["Sites are numbered by element in the order of the structure's list, and are given only where an element's atoms differ by 0.05 e or more.", "A range is over the atoms of one site, which the magnetic order or its distortion makes unlike.", "A Bader charge is not an oxidation state: in a salt it's usually smaller, and in an alloy it also counts how the atoms share the space.", "Our own script averages the atoms' charges, and gives any maximum of the density on a bond between two like atoms of a non-metal or metalloid to those atoms.", "The values leave out spin–orbit coupling.", "The remaining notes are on the crystal's structure and ground state.", "Tb is calculated as trivalent, with its 4f electrons held in the core, so their moment and levels are left out. Its PAW file is pslibrary's, regenerated with an added f projector that was set by agreement with VASP.", "The ground state leaves out spin–orbit coupling, which may narrow or close its gap.", "Without a U, the gap in r²SCAN+rVV10 of a compound with moments on an open d shell can be several times too narrow.", "r²SCAN+rVV10 can choose the wrong magnetic order, or give one to a crystal that really has none."], "caution": "The crystal's structure or ground state is in some doubt; see the notes after the results.", "structure": {"cell": {"a": 15.364, "c": 10.686}, "sites": [["Tb", "3a", 0, 0, 0], ["Tb", "18f", 0.0435, 0.1569, 0.3632], ["Fe", "3b", 0, 0, 0.5], ["I", "18f", 0.0168, 0.5872, 0.1616], ["I", "18f", 0.0509, 0.1815, 0.838]], "relaxed_in": "r²SCAN+rVV10", "starting_structure": "a calculated one from the Materials Project"}, "values": {"mean_charges_e": {"Tb": 1.54, "Fe": -2.49, "I": -0.69}, "charges_of_unlike_sites_e": {"Tb1": 1.85, "Tb2": {"from": 1.42, "to": 1.52}}, "mean_basin_volumes_Å3": {"Tb": 19.2, "Fe": 29.5, "I": 46.8}}, "ground_state": {"method": "r²SCAN+rVV10", "program": "our DFT code", "energy_above_hull_meV_per_atom": 0, "magnetic_order_without_4f_moments": "ferrimagnetic", "kind_of_order_is_decided_in_this_method": false}, "notes_on_the_results": {"notes": ["The remaining notes are on the crystal's structure and ground state.", "The magnetic order is undecided, since the lowest states are too close to rank with confidence.", "The gap depends on the order: in r²SCAN+rVV10 and on the same k-points, another state, with opposed spins and no net moment, has a gap that is 0.07 eV wider.", "A distortion to a lower symmetry strains the crystal by up to 0.5% and shifts atoms by up to 0.07 Å, which is averaged out in the structure that is given."]}, "run_times": {"this_property": ["Our DFT code, r²SCAN+rVV10 single point with Bader charges, 2 runs (40 atoms, 32 k-points, spin-polarised): 11 to 21 min each on 16 vCPUs (AMD EPYC)."]}}